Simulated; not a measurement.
{"formula": "RbUCl5", "space_group": "C2/c", "property": "effective masses", "method": {"name": "r²SCAN+U without spin–orbit coupling or phonons, as the bare bands' conductivity masses, averaged over each edge's carriers at 300 K", "program": "The DFT code and BoltzTraP2 26.3.1"}, "notes": ["A carrier's mass is the harmonic mean over directions.", "The distance to the next band is the least at one k-point, among the states within 0.1 eV of the edge.", "The moments are held in their order, which a real crystal may have lost at 300 K. Another order, even of nearly the same energy, can halve or double a heavy mass.", "Values are capped at 50 mₑ. A heavier mass is only rough, and the interpolation's noise can make it far too light.", "These masses can depend strongly on the U, and with the same U two codes differed by a quarter in one of our tests. Real carriers in such a crystal may hop as small polarons, which are left out.", "In reality an actinide's 5f bands are much changed by spin–orbit coupling and by correlation, which are left out, so the figures for any edge that is made of them are only a rough guide.", "Coordinates of k are in the reciprocal axes of the conventional cell.", "The remaining notes are on the crystal's structure and ground state.", "The ground state's moments on uranium are the spins alone, without the orbital moments that spin–orbit coupling brings. The real moments on uranium, and their order, may be quite different, or they may vanish.", "In our tests on UO₂, CeO₂ and CeF₃, the gap in r²SCAN+U was about 1 to 3 eV too narrow (against the measured gaps in Chen and Kaltsoyannis, J. Phys. Chem. C 126, 11426, 2022; Lukens et al., Chemical Science, 2023; and Itoh et al., Journal of Luminescence, 2009).", "With spin–orbit coupling a gap in r²SCAN+U is usually too narrow, so it needn't be nearer the real one than the gap without.", "r²SCAN+U can choose the wrong magnetic order, or give one to a crystal that really has none."], "caution": "Some of these results are doubtful; see the notes after them.", "structure": {"cell": {"a": 12.138, "b": 8.345, "c": 10.854, "beta": 113.33}, "sites": [["Rb", "4e", 0, 0.4732, 0.25], ["U", "4a", 0, 0, 0], ["Cl", "4e", 0, 0.0621, 0.25], ["Cl", "8f", 0.0899, 0.2863, 1.0142], ["Cl", "8f", 0.2099, 0.123, 0.6175]], "relaxed_in": "r²SCAN+U (U = 1 eV on uranium)", "starting_structure": "a calculated one from the Alexandria database"}, "values": {"electron_mass_mₑ": "over 50", "electron_masses_by_direction_mₑ": {"along a": 49, "along b": "over 50", "normal to the ab plane": "over 50"}, "electron_density_of_states_mass_mₑ": 20, "effective_density_of_conduction_states_at_300_K_per_cm3": 2.2e+21, "conduction_bottom_at": "zone-boundary point k = (0.5, 0.5, 0)", "distance_to_the_next_conduction_band_of_its_spin_eV": 0.3, "hole_mass_mₑ": "over 50", "hole_masses_by_direction_mₑ": {"along b": "over 50", "at 16° from c": "over 50", "at 16° from the normal to the bc plane": "over 50"}, "hole_density_of_states_mass_mₑ": 28, "effective_density_of_valence_states_at_300_K_per_cm3": 3.7e+21, "valence_top_at": "Γ", "distance_to_the_next_valence_band_of_its_spin_eV": 0.02}, "ground_state": {"method": "r²SCAN+U", "program": "dft", "energy_above_hull_meV_per_atom": 27, "magnetic_order": "antiferromagnetic"}, "notes_on_the_results": {"notes": ["Electrons, whose edge lies at the zone-boundary point k = (0.5, 0.5, 0): 49.0 mₑ along a, 100 along b and over 100000 normal to the ab plane, with a harmonic mean of 100. Their density-of-states mass, with all bands and valleys, is 19.8 mₑ. At the edge's own wavevector, the next band of its spin lies 0.35 eV higher. Among the states within 0.1 eV of the edge, that vertical distance falls to about 0.30 eV.", "The valence band comes within 0.02 eV of its top at the zone-boundary point k = (0.5, 0.5, 0) too.", "Holes, whose edge lies at Γ: 270 mₑ along b, 280 at 16° from c and 660 at 16° from the normal to the bc plane, with a harmonic mean of 340. Their band comes within 0.02 eV of that edge at the zone-boundary point k = (0.5, 0.5, 0), where the gap counts as direct. Their density-of-states mass, with all bands and valleys, is 27.9 mₑ. At the edge's own wavevector, the next band of its spin lies 0.04 eV lower. Among the states within 0.1 eV of the edge, that vertical distance falls to about 0.02 eV.", "The gap of these bands, 1.98 eV, is well under HSE06's, 3.38, so their edges may be other states than the real ones, or have other shapes.", "The remaining notes are on the crystal's structure and ground state.", "The crystal's relaxation moved far from the starting structure."], "on_the_method": {"known_error": "We have no test on magnets or on bands as narrow as its electrons' and holes', whose masses depend strongly on the functional and the U, and whose real carriers often hop as small polarons."}}, "run_times": {"this_property": ["r²SCAN+U single point with band energies, 4 runs (14 atoms, 75 k-points, spin-polarised): from 1.7 min (bands at 40 k-points) to 3.0 min (bands at 320 k-points) on 16 vCPUs, summing to 9.7 min.", "BoltzTraP2, band interpolation and Boltzmann transport (14 atoms, 10 bands, 62 irreducible k-points): 4 s on 4 vCPUs (AMD EPYC).", "Together these used 2.6 vCPU-hours."]}}